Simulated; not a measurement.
{"formula": "PrPt2B2C", "space_group": "I4/mmm", "property": "optical response and colour of a metal", "method": {"name": "r²SCAN", "program": "our DFT code", "known_error": "In our tests on 21 metals, its reflectance near 633 nm missed the measured one by 4 percentage points in the median, but by 19 to 28 in copper, TiN and AuAl₂, and in an earlier test by 38 in VN."}, "notes": ["The spectrum is that of independent particles, without local fields or spin–orbit coupling. The free electrons' damping isn't calculated, but taken as 0.1 eV. The transitions between bands are smeared by 0.1 eV, and their lifetimes, which would smooth peaks and dips, are left out.", "A reflectance is a flat surface's at normal incidence, and the colour is that of its mirror reflection in daylight. They and ε are means over polarisations. The film is free-standing and has that mean ε, and the sunlight is AM1.5G. The sphere is far smaller than the wavelength, and a value for a range is a mean over photon energy.", "The 4f electrons of Pr are held in the core, so every transition from or to them is missing.", "The lowest plasmon is taken as the first energy at which ε₁ rises through zero with an ε₂ under 2, or under 5 if that zero is sharp. The strongest peak of energy loss can lie far higher. Over 8 eV ε₁ often grazes zero, so the plasmon can be many eV wide, and another zero could have counted. Its energy hasn't been tested against measurement.", "The remaining notes are on the crystal's structure and ground state.", "Pr is calculated as trivalent, with its 4f electrons held in the core, so their moment and levels are left out. Its PAW file is pslibrary's, regenerated with an added f projector that was set by agreement with VASP.", "The ground state's values with spin–orbit coupling are our DFT code's without it, plus the changes that VASP finds in r²SCAN, since our DFT code can't add it with our PAW files that hold 4f electrons in the core."], "structure": {"cell": {"a": 3.857, "c": 10.762}, "sites": [["Pr", "2a", 0, 0, 0], ["Pt", "4d", 0, 0.5, 0.25], ["B", "4e", 0, 0, 0.3622], ["C", "2b", 0, 0, 0.5]], "relaxed_in": "r²SCAN", "starting_structure": "a calculated one from the Materials Project"}, "values": {"unscreened_plasma_energy_of_free_electrons_eV": 5.21, "least_unscreened_plasma_energy_over_polarisations_eV": 5.02, "polarisation_of_plasmon_and_onset": "none, as they are those of the mean ε", "lowest_plasmon_eV": 12.62, "interband_onset_eV": null, "reflectance_percent": {"450 nm": 39, "550 nm": 41, "633 nm": 41, "650 nm": 42}, "permittivity_at_633_nm": {"ε1": 4.7, "ε2": 12}, "interband_ε2": {"0.5 eV": 11, "0.75 eV": 8.6, "1 eV": 8.3, "1.25 eV": 12, "1.5 eV": 12, "2 eV": 11, "3 eV": 13, "5 eV": 7.2}, "colour_CIELAB": {"L*": 70, "a*": 0, "b*": 1, "C*": 1}, "sunlight_absorbed_by_an_opaque_piece_percent": 50, "daylight_through_a_10_nm_film_percent": 35, "width_of_hyperbolic_range_eV": 0.0, "absorption_of_a_small_sphere_in_water_um2_per_um3": {"400 to 700 nm": 15, "700 to 1350 nm": 9.7}, "mean_interband_ε2_from_800_to_2500_nm": 10}, "ground_state": {"method": "r²SCAN", "program": "our DFT code", "energy_above_hull_meV_per_atom": 13, "magnetic_order_without_4f_moments": "none"}, "notes_on_the_results": {"notes": ["The free electrons' plasma energy is 5.21 eV (5.0 across c and 5.6 along c). The mean ε₁ first rises through zero at 1.34 eV, but with an ε₂ of 13 that is too damped to count as a plasmon. The lowest zero that is sharp, or has little loss, is the plasmon at 12.62 eV.", "Up to 8 eV, the mean ε₂ of the transitions between bands has a local peak of 14 at 2.5 eV. It is already over 1 at 0.3 eV, the lowest energy that is looked at, so no onset is given. A clear window, in which it stays under 1 just above the plasmon, is looked for only where the plasmon lies under 5 eV.", "The absorption of a small sphere of it in water has no strong, clear peak between 0.5 and 5 eV, but rises to 47 μm² per μm³ by 5 eV. The sphere's plasmon needs ε₁ near −3.5 and a small ε₂.", "From 3.14 eV to 5.02 eV, ε₁ is negative for one polarisation and positive for another, and that is the widest of several such stretches. But to count as hyperbolic it has to be larger in size than ε₂ in both, and no such range is 0.05 eV wide. Within that stretch it comes nearest at 4.05 eV, where ε is 3.3 + 8.0i across c and −3.6 + 8.7i along c."]}, "run_times": {"this_property": ["Our DFT code, r²SCAN single point with independent-particle optics (6 atoms, 800 k-points, 41 empty bands): 5.4 min on 4 vCPUs (AMD EPYC)."]}}